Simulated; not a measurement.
{"material": "amorphous Si₁₄As₉Te₇₁S₆", "nominal_atomic_percent": {"As": 9.0, "S": 6.0, "Si": 14.0, "Te": 71.0}, "how_its_cells_were_made": "A learned potential (a NEP) cooled 6 melts of about 100 atoms (starting temperature 1200 K) at 0.7 K/ps, under 0.3 GPa, and another, PET-MAD, annealed them. VASP, in r²SCAN+rVV10 without spin, then relaxed each glass's atoms and volume at 0 K. The melts were cooled under a load, which was chosen to bring six trial glasses near their measured densities. So fast a quench leaves more disorder than a real glass has, and the composition may really crystallise or unmix.", "cell": "Number 2 of 6. One cell's values scatter about the glass's.", "atoms_in_the_cell": {"As": 10, "S": 6, "Si": 14, "Te": 72}, "structure": {"method": "A learned potential's quench, last relaxed in r²SCAN+rVV10 by our DFT code.", "cubic_cell_side_angstrom": 15.25, "positions_angstrom": {"As": [[2.97, 7.89, 1.09], [7.49, 0.57, 5.12], [8.08, 3.89, 0.23], [9.02, 10.46, 6.77], [7.44, 12.4, 7.04], [3.72, 4.5, 8.99], [14.94, 9.98, 6.16], [5.22, 6.05, 7.74], [10.72, 5.27, 2.52], [4.43, 3.81, 14.56]], "S": [[13.71, 2.95, 2.53], [12.39, 10.84, 14.68], [11.64, 4.06, 14.25], [14.26, 12.66, 12.36], [0.28, 12.26, 0.42], [11.0, 7.57, 14.99]], "Si": [[8.86, 7.66, 14.87], [8.41, 13.54, 5.15], [13.27, 14.52, 12.86], [12.59, 6.15, 3.77], [5.45, 10.86, 11.65], [4.37, 14.56, 12.57], [11.53, 3.05, 2.78], [9.98, 2.75, 14.58], [11.74, 5.67, 0.41], [12.5, 10.9, 1.59], [14.38, 11.39, 14.08], [14.3, 5.06, 2.57], [14.46, 13.97, 1.2], [12.53, 8.54, 3.86]], "Te": [[10.72, 2.21, 5.04], [0.69, 4.8, 11.58], [3.67, 1.1, 10.91], [4.63, 3.57, 4.91], [7.36, 12.35, 10.91], [13.09, 0.81, 8.72], [12.37, 9.55, 6.19], [0.58, 14.26, 6.64], [14.15, 0.61, 14.83], [10.28, 13.88, 8.47], [8.99, 9.53, 9.23], [10.57, 9.7, 2.73], [6.78, 2.98, 10.85], [7.64, 5.78, 13.68], [6.08, 0.18, 7.32], [14.83, 2.89, 5.57], [3.45, 15.08, 14.91], [2.97, 3.24, 2.68], [12.23, 13.33, 2.2], [2.87, 9.94, 14.64], [2.28, 5.77, 13.63], [3.36, 12.27, 11.99], [1.75, 14.7, 9.77], [13.01, 0.71, 5.49], [11.23, 10.77, 10.34], [6.92, 14.2, 1.49], [3.38, 9.6, 2.98], [7.12, 4.17, 7.55], [14.45, 9.61, 2.56], [0.49, 9.4, 13.25], [5.4, 11.3, 5.77], [10.09, 6.93, 6.26], [6.16, 7.25, 9.9], [2.27, 2.29, 14.49], [13.06, 8.7, 10.38], [6.85, 14.33, 12.82], [6.33, 1.96, 14.96], [3.77, 14.11, 6.05], [9.05, 4.69, 11.12], [10.88, 13.42, 5.74], [10.32, 1.33, 1.4], [0.18, 10.48, 8.68], [14.22, 6.08, 0.29], [5.35, 6.56, 1.38], [0.89, 14.83, 2.85], [14.12, 12.96, 8.49], [10.51, 3.72, 8.81], [7.66, 8.03, 1.87], [4.43, 9.45, 9.82], [14.16, 1.1, 11.39], [15.11, 2.78, 8.34], [11.79, 6.64, 11.84], [2.85, 2.97, 6.96], [3.55, 12.92, 8.59], [4.74, 4.58, 12.05], [8.21, 12.25, 2.99], [1.4, 5.44, 3.47], [5.48, 0.16, 3.46], [4.32, 7.46, 4.48], [8.71, 9.62, 13.3], [8.21, 5.18, 5.18], [12.8, 4.81, 10.03], [7.05, 8.95, 5.85], [5.92, 9.47, 13.72], [8.7, 0.85, 8.64], [2.9, 8.33, 6.74], [10.06, 1.51, 12.37], [12.45, 5.38, 6.16], [0.43, 12.55, 4.43], [1.76, 6.2, 9.48], [10.77, 14.16, 13.01], [0.33, 7.45, 6.09]]}}, "density": {"method": "The volume that VASP's r²SCAN+rVV10 gave after the learned potential's quench.", "known_error": "It was about 4% under the measured density in 32 chalcogenide glasses and films.", "g_per_cm3": 4.93}, "thermal_conductivity": {"method": "Calculated by the harmonic theory of Allen and Feldman, in r²SCAN+rVV10 without spin, by our plane-wave PAW DFT code. That relaxed the cell's atoms again at its volume, to 0.003 eV/Å, and found its force constants by perturbation theory, at 300 eV and Γ. They were interpolated to 4×4×4 wavevectors. The long-ranged forces of the Born charges are left out in this cell, where the filled and empty levels at that k-point, which may be a defect's, lie within 0.5 eV, and the levels there are smeared by 0.05 eV. A mode's diffusivity sums its couplings to the others by the heat flux, and we gave that sum's delta function a Gaussian's standard deviation of 0.3 meV, which is four spacings of the lower half of the modes. The modes have Bose–Einstein statistics, and the structure is frozen at every temperature. Anharmonicity, the long free paths of sound waves, any electrons' heat and a film's interfaces are left out.", "known_error": "It usually reads low, and it failed its check on changes. For about 35 chalcogenide glasses and films at room temperature, it gave a median of about 0.75 of the measured value, and 0.6 to 1.15 for eight in ten. Most bulk selenides read about 0.7, as did Ge₂Sb₂Te₅, the best-measured film, while one laboratory's films and two Te-rich glasses mostly read high. It followed the changes among bulk Ge–Ga–Se glasses, but among like tellurides it did worse than assuming none. Other temperatures are unchecked, and many such glasses soften or crystallise below 600 K.", "cautions": ["Some of these results are doubtful; see the notes after them."], "at_300_k_w_per_m_k": 0.113, "along_x_y_and_z_at_300_k_w_per_m_k": [0.116, 0.115, 0.11], "by_temperature_w_per_m_k": {"100 K": 0.108, "150 K": 0.111, "200 K": 0.112, "250 K": 0.113, "300 K": 0.113, "400 K": 0.114, "500 K": 0.114, "600 K": 0.114}, "notes_on_the_results": {"cautions": ["In this cell, some interpolated modes away from Γ are imaginary, and are left out."]}}, "run_times": ["r²SCAN+rVV10 relaxation, perturbation theory and Allen–Feldman sums in our DFT code (102 atoms): 2,752 s on 16 vCPUs (AMD EPYC)."]}